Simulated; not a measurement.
{"formula": "Fe3C", "space_group": "P6_322", "property": "plasma frequency and Fermi velocity", "method": {"name": "r²SCAN", "program": "The DFT code and BoltzTraP2 26.3.1", "known_error": "In our tests on 28 metals, its plasma frequencies missed the measured ones by 13% in the median and were mostly too high, most of all in the magnets Fe and FeSn, at 1.7 and 2.6 times the measured."}, "notes": ["BoltzTraP2 interpolated the bands from 192 irreducible k-points. The sums over the Fermi surface are at 300 K, without spin–orbit coupling. The plasma frequency is Drude's, unscreened. All electrons are taken to have one mean free path λ, which isn't calculated. Correlations that make electrons heavier are left out.", "These are the figures of the magnetic order that is given, and can change much with that order.", "The remaining notes are on the crystal's structure and ground state.", "r²SCAN puts the magnetic metals Cr, Fe and Co too low in energy beside many of their compounds, so one that has been made can seem unstable, most of all where that element is among its competing phases.", "r²SCAN can give a metal moments that are too large, or that the real one lacks, and can choose the wrong order."], "structure": {"cell": {"a": 4.664, "c": 4.32}, "sites": [["Fe", "6g", 0.3165, 0, 0], ["C", "2c", "1/3", "2/3", 0.25]], "relaxed_in": "r²SCAN", "starting_structure": "a calculated one from the Materials Project"}, "values": {"plasma_frequency_eV": 3.7, "rms_fermi_velocity_1e5_m_per_s": 3.14, "resistivity_times_mean_free_path_1e-16_ohm_m2": 13.8, "lowest_plasma_frequency_eV": 3.46, "highest_plasma_frequency_eV": 4.14, "resistivity_times_mean_free_path_along_best_axis_1e-16_ohm_m2": 11.5, "resistivity_times_mean_free_path_along_worst_axis_1e-16_ohm_m2": 15.4, "spin_polarisation_of_current_percent": 61}, "ground_state": {"method": "r²SCAN", "program": "dft", "energy_above_hull_meV_per_atom": 149, "magnetic_order": "ferromagnetic"}, "notes_on_the_results": {"notes": ["The plasma frequency is 3.46 eV in the ab plane and 4.14 along c, with a root mean square of 3.70.", "The resistivity times λ is 15.4 × 10⁻¹⁶ Ω m² in the ab plane and 11.5 along c, with a harmonic mean of 13.8.", "The mean plasma frequency is 3.32 eV for the majority spin and 1.63 eV for the minority spin, which add in squares. In these sums the two spins have 0.16 and 0.38 states per eV and atom, with root-mean-square velocities of 5.23 and 1.64 × 10⁵ m/s. With one relaxation time, the current's spin polarisation is 61%, in favour of the majority spin."]}, "run_times": {"this_property": ["r²SCAN single point with band energies, 3 runs (8 atoms, 1,296 k-points, spin-polarised): from 12 s (bands at 84 k-points) to 28 s (bands at 320 k-points) on 16 vCPUs (AMD EPYC), summing to 58 s.", "BoltzTraP2, band interpolation and Boltzmann transport, 2 runs (8 atoms, 11 bands): 12 s (84 irreducible k-points) and 12 s (192 irreducible k-points) on 4 vCPUs (AMD EPYC).", "Together these used 17 vCPU-minutes."]}}